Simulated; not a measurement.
{"formula": "Na2PdSeS", "space_group": "Cmc2_1", "property": "refractive index and optical absorption", "method": {"name": "r²SCAN by independent particles, moved to HSE06's gap, without excitons, local fields, phonons or spin–orbit coupling", "program": "dft", "known_error": "In our tests on 54 crystals with direct gaps over 1.2 eV, it missed the refractive index measured below the gap by 3% on average, while Abbe numbers were about a quarter too high, and absorption near the edge was often only half the measured."}, "notes": ["The onsets share the error of HSE06's gap. In our tests on nine compounds of Pd, Pt or Ir without moments, none an oxide, fluoride or chloride, HSE06 missed the measured gap by 0.3 eV on average, either way.", "Coordinates of k are in the reciprocal axes of the conventional cell."], "values": {"refractive_index_at_long_wavelengths": 2.52, "electronic_permittivity": 6.37, "refractive_index_at_589_nm": 2.93, "refractive_index_at_589_nm_by_polarisation": {"along a": 3.42, "along b": 2.47, "along c": 2.82}, "birefringence_at_long_wavelengths": 0.642, "birefringence_at_589_nm": 0.957, "abbe_number": null, "onset_of_direct_absorption_at_1_per_μm_eV": 2.38, "onset_above_band_gap_eV": 0.59, "onset_of_direct_absorption_at_10_per_μm_eV": 2.54, "direct_absorption_at_589_nm_per_μm": 0, "efficiency_of_an_ideal_solar_cell_0.5_μm_thick_by_direct_absorption_percent": 10.4}, "structure": {"cell": {"a": 3.615, "b": 10.464, "c": 11.253}, "sites": [["Na", "4a", 0, 0.0723, 0], ["Na", "4a", 0, 0.3242, 0.2073], ["Pd", "4a", 0, 0.3625, 0.8863], ["Se", "4a", 0, 0.0486, 0.2619], ["S", "4a", 0, 0.2178, 0.5025]], "relaxed_in": "r²SCAN", "starting_structure": "a calculated one, made by putting other elements into a structure from the Materials Project or the Crystallography Open Database and relaxing it with the learned potential PET-OMat"}, "ground_state": {"method": "r²SCAN", "program": "dft", "energy_above_hull_meV_per_atom": 5, "magnetic_order": "none"}, "notes_on_the_results": {"notes": ["Every transition is moved up by 0.85 eV, which makes the least direct gap 2.36 eV, as in HSE06. The band gap in HSE06 is 1.79 eV, and without phonons nothing is absorbed between the two.", "The transition across r²SCAN's least direct gap, at a point near k = (0.22, 0.04, 0.02), is weak: its Kane energy 2|p|²/m is 0.09 eV, as a mean over polarisations (0.00 along a, 0.27 along b and 0.00 along c). The first transition at that point whose mean Kane energy is 1 eV or more lies 1.04 eV higher.", "The polarisations' onsets lie close together: their spread, from where one reaches 1 per μm to where all do, is 0.07 eV.", "Up to 9 eV, the mean ε₂, smoothed by 0.1 eV, has peaks of 8.2 at 3.5 eV and 7.7 at 5.8 eV.", "The mean index rises by 0.8224 from 656 to 486 nm, for an Abbe number of 2.3, which doesn't count, since the crystal absorbs at or near those wavelengths.", "Sunlight (AM1.5G) offers 20.0 mA/cm² above the band gap of 1.79 eV, of which a film 500 nm thick on a mirror, with no reflection at its front, absorbs 7.7 by direct transitions. With only the radiative loss of a perfect absorber with that gap, a film's efficiency would be 10.4%. With so indirect a gap a real film also absorbs with a phonon's help, as silicon does, and could be far more efficient.", "The remaining notes are on the crystal's structure and ground state.", "At its size, the gap in r²SCAN is typically 20 to 40% too narrow, by our tests, and can be under half the real one."]}, "run_times": {"this_property": ["HSE06 single point with band energies (10 atoms, 96 k-points, bands at 2 k-points): 61 s on 16 vCPUs (Intel Xeon).", "r²SCAN single point with independent-particle optics (10 atoms, 80 k-points, 40-point k-mesh for the optics, 109 bands, k·p interpolation between the k-points): 99 s on 4 vCPUs (Intel Xeon).", "r²SCAN single point with independent-particle optics (10 atoms, 80 k-points, 1 k-point for the optics, 27 empty bands): 37 s on 4 vCPUs (Intel Xeon).", "Together these used 25 vCPU-minutes."]}}